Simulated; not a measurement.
{"formula": "ZrIrPdGa", "space_group": "I-4m2", "property": "optical response and colour of a metal", "method": {"name": "r²SCAN", "program": "dft", "known_error": "In our tests on 21 metals, its reflectance near 633 nm missed the measured one by 4 percentage points in the median, but by 19 to 28 in copper, TiN and AuAl₂, and in an earlier test by 38 in VN."}, "notes": ["The spectrum is that of independent particles, without local fields or spin–orbit coupling. The free electrons' damping isn't calculated, but taken as 0.1 eV. The transitions between bands are smeared by 0.1 eV, and their lifetimes, which would smooth peaks and dips, are left out.", "A reflectance is a flat surface's at normal incidence, and the colour is that of its mirror reflection in daylight. They and ε are means over polarisations. The film is free-standing and has that mean ε, and the sunlight is AM1.5G. The sphere is far smaller than the wavelength, and a value for a range is a mean over photon energy.", "The lowest plasmon is taken as the first energy at which ε₁ rises through zero with an ε₂ under 2, or under 5 if that zero is sharp. The strongest peak of energy loss can lie far higher. Over 8 eV ε₁ often grazes zero, so the plasmon can be many eV wide, and another zero could have counted. Its energy hasn't been tested against measurement."], "values": {"unscreened_plasma_energy_of_free_electrons_eV": 1.89, "least_unscreened_plasma_energy_over_polarisations_eV": 1.66, "polarisation_of_plasmon_and_onset": "along c", "lowest_plasmon_eV": 14.38, "interband_onset_eV": null, "reflectance_percent": {"450 nm": 53, "550 nm": 55, "633 nm": 54, "650 nm": 54}, "permittivity_at_633_nm": {"ε1": 9.1, "ε2": 28}, "interband_ε2": {"0.5 eV": 43, "0.75 eV": 35, "1 eV": 28, "1.25 eV": 29, "1.5 eV": 31, "2 eV": 28, "3 eV": 18, "5 eV": 13}, "colour_CIELAB": {"L*": 79, "a*": -1, "b*": 2, "C*": 2}, "sunlight_absorbed_by_an_opaque_piece_percent": 45, "daylight_through_a_10_nm_film_percent": 17, "width_of_hyperbolic_range_eV": 0.0, "absorption_of_a_small_sphere_in_water_um2_per_um3": {"400 to 700 nm": 10, "700 to 1350 nm": 3.3}, "mean_interband_ε2_from_800_to_2500_nm": 33}, "structure": {"cell": {"a": 4.116, "c": 7.55}, "sites": [["Zr", "2a", 0, 0, 0], ["Ir", "2c", 0, 0.5, 0.25], ["Pd", "2d", 0, 0.5, 0.75], ["Ga", "2b", 0, 0, 0.5]], "relaxed_in": "r²SCAN", "starting_structure": "a calculated one from the Alexandria database"}, "ground_state": {"method": "r²SCAN", "program": "dft", "energy_above_hull_meV_per_atom": 64, "magnetic_order": "none"}, "notes_on_the_results": {"notes": ["The free electrons' plasma energy is 1.89 eV (1.7 across c and 2.3 along c). The plasmon is given for light polarised along c, where the crystal conducts best. That polarisation's ε₁ first rises through zero at 0.24 eV, but with an ε₂ of 43 that is too damped to count as a plasmon. The lowest zero that is sharp, or has little loss, is the plasmon at 14.38 eV.", "Up to 8 eV, the mean ε₂ of the transitions between bands has a local peak of 47 at 0.6 eV. For light polarised along c, the ε₂ of the transitions between bands is already over 1 at 0.3 eV, the lowest energy that is looked at, so no onset is given. A clear window, in which it stays under 1 just above the plasmon, is looked for only where the plasmon lies under 5 eV.", "At 633 nm, by axis, ε is 13 + 21i across c and 0.37 + 42i along c. Depending on the polarisation, it reflects 49% across c and 65% along c, a contrast of 16 points.", "The absorption of a small sphere of it in water has no strong, clear peak between 0.5 and 5 eV, but rises to 39 μm² per μm³ by 5 eV. The sphere's plasmon needs ε₁ near −3.5 and a small ε₂.", "From 1.97 eV to 2.73 eV, ε₁ is negative for one polarisation and positive for another, and that is the widest of several such stretches. But to count as hyperbolic it has to be larger in size than ε₂ in both, and no such range is 0.05 eV wide. Within that stretch it comes nearest at 2.20 eV, where ε is 12 + 23i across c and −8.7 + 28i along c."]}, "run_times": {"this_property": ["r²SCAN single point with independent-particle optics (4 atoms, 972 k-points, 486-point k-mesh for the optics, 66 bands, k·p interpolation between the k-points): 37 s on 4 vCPUs (AMD EPYC)."]}}